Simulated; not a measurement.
{"formula": "Ba2SrB6O12", "space_group": "R-3c", "property": "refractive index and optical absorption", "method": {"name": "r²SCAN by independent particles, moved to HSE06's gap, without excitons, local fields, phonons or spin–orbit coupling", "program": "dft", "known_error": "In our tests on 54 crystals with direct gaps over 1.2 eV, it missed the refractive index measured below the gap by 3% on average, while Abbe numbers were about a quarter too high, and absorption near the edge was often only half the measured."}, "notes": ["The onsets share the error of HSE06's gap. In our tests on 19 crystals other than halides to which it gave over 6 eV, HSE06 missed the measured gap, mostly an edge of absorption, by 0.65 eV on average, and was usually too narrow.", "The remaining notes are on the crystal's structure and ground state.", "The gap in r²SCAN is typically 20 to 30% too narrow, by our tests."], "values": {"refractive_index_at_long_wavelengths": 1.63, "electronic_permittivity": 2.64, "refractive_index_at_589_nm": 1.64, "refractive_index_at_589_nm_by_polarisation": {"across c": 1.67, "along c": 1.58}, "birefringence_at_long_wavelengths": 0.081, "birefringence_at_589_nm": 0.085, "abbe_number": 69, "onset_of_direct_absorption_at_1_per_μm_eV": 7.11, "onset_above_band_gap_eV": 0.61, "onset_of_direct_absorption_at_10_per_μm_eV": 8.43, "direct_absorption_at_589_nm_per_μm": 0, "efficiency_of_an_ideal_solar_cell_0.5_μm_thick_by_direct_absorption_percent": 0.0}, "structure": {"cell": {"a": 7.206, "c": 37.129}, "sites": [["Ba", "12c", 0, 0, 0.148], ["Sr", "6a", 0, 0, 0.25], ["B", "36f", 0.0398, 0.2146, 0.4599], ["O", "36f", 0.0063, 0.2612, 0.7954], ["O", "36f", 0.0381, 0.2077, 0.5412]], "relaxed_in": "r²SCAN", "starting_structure": "a guess, made by putting other elements into another crystal's structure, and relaxing or resizing it with learned potentials"}, "ground_state": {"method": "r²SCAN", "program": "dft", "energy_above_hull_meV_per_atom": 2, "magnetic_order": "none"}, "notes_on_the_results": {"notes": ["Every transition is moved up by 1.12 eV, which makes the least direct gap 6.66 eV, as in HSE06. The band gap in HSE06 is 6.49 eV, and without phonons nothing is absorbed between the two.", "The transition across r²SCAN's least direct gap, at Γ, is forbidden or nearly so: its Kane energy 2|p|²/m is under 0.01 eV. The first transition at that point whose mean Kane energy is 1 eV or more lies 0.44 eV higher.", "Direct absorption that is under 1 per μm, but can still matter in a thick piece, begins at the least direct gap of 6.66 eV.", "The polarisations' onsets lie close together: their spread, from where one reaches 1 per μm to where all do, is 0.02 eV.", "Up to 14 eV, the mean ε₂, smoothed, has peaks of 3.5 at 9.5 eV, 3.6 at 11.3 eV and 2.2 at 13.2 eV."]}, "run_times": {"this_property": ["HSE06 single point with band energies (42 atoms, 16 k-points, bands at 3 k-points): 46 s on 16 vCPUs (AMD EPYC).", "r²SCAN single point with independent-particle optics, 2 runs (42 atoms, 32 k-points): 32 s (1 k-point for the optics, 114 empty bands) and 28 min (159 empty bands) on 4 vCPUs (AMD EPYC).", "Together these used 2.1 vCPU-hours."]}}